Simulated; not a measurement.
{"formula": "NaAlSi", "space_group": "P4/nmm", "property": "Seebeck coefficient against doping and temperature", "of": {"carriers": "electrons"}, "method": {"name": "Boltzmann equation at a constant relaxation time, on HSE06's bands with spin–orbit coupling, as our own script fitted them to its levels and r²SCAN's", "program": "The DFT code and BoltzTraP2 26.3.1", "known_error": "In our tests on five undoped semimetals at 300 K, it had the wrong sign in two, and missed the measured coefficients by 8 to 79 μV/K, while it gave another, Fe₂VAl, a false gap of about 1 eV. In later tests with the DFT code on ScAs and WSi₂, whose bands overlap by over 1 eV, it had the right signs, and missed their small coefficients by up to 7 μV/K. Our only test on a doped crystal whose bands overlap by over 0.1 eV in r²SCAN was Cu₃SbSe₄, which is really a semiconductor, and there it missed measured coefficients by up to 370 μV/K."}, "notes": ["BoltzTraP2 interpolated the bands from 573 k-points that symmetry leaves distinct, and misses further points near the edges by about 4 meV.", "Each mass is that of one parabolic band with as many electrons and the same conductivity or Seebeck coefficient. Those are of the electrons alone, and count the undoped crystal's own among them.", "While one sign of carrier conducts, the coefficient depends on how the relaxation time changes with energy, and not on its length. The second set of values has scattering in proportion to the density of states, which in doped crystals missed measurements by more, nearly always falling short, and sometimes had the wrong sign. Among undoped semimetals it had the measured sign in CoSi, NbP, NbAs, TaAs and ScAs, but on r²SCAN's bands not in Fe₂VAl.", "Doping only moves the Fermi level in the static crystal's bands, which is crude at 10²¹ per cm³. Phonon drag and polarons are left out, and whether the crystal can be so doped or so heated isn't calculated."], "caution": "Some of these results are doubtful; see the notes after them.", "structure": {"origin_choice": 2, "cell": {"a": 4.107, "c": 7.325}, "sites": [["Na", "2c", 0.25, 0.25, 0.3628], ["Al", "2a", 0.75, 0.25, 0], ["Si", "2c", 0.25, 0.25, 0.7918]], "relaxed_in": "r²SCAN", "starting_structure": "a measured one from the Crystallography Open Database"}, "values": {"net_doping_per_cm3": [1e+18, 1e+19, 1e+20, 1e+21], "seebeck_coefficient_microvolt_per_K": {"300 K": [35, 34, 27, -20], "600 K": [53, 52, 43, -41], "900 K": [57, 56, 46, -60]}, "seebeck_coefficient_with_scattering_by_density_of_states_microvolt_per_K": {"300 K": [-59, -61, -74, 25], "600 K": [-67, -67, -67, 23], "900 K": [-52, -52, -51, 17]}, "seebeck_coefficient_by_axis_microvolt_per_K": {"a": {"300 K": [35, 34, 26, -19], "600 K": [52, 51, 42, -39], "900 K": [56, 56, 46, -56]}, "c": {"300 K": [53, 54, 64, -121], "600 K": [79, 80, 90, -190], "900 K": [77, 77, 79, -224]}}, "conductivity_over_relaxation_time_1e18_per_ohm_m_s": {"300 K": [46, 46, 43, 72], "600 K": [50, 50, 47, 73], "900 K": [55, 55, 52, 74]}, "conductivity_over_relaxation_time_by_axis_1e18_per_ohm_m_s": {"a": {"300 K": [68, 68, 63, 110], "600 K": [75, 74, 69, 110], "900 K": [81, 81, 77, 110]}, "c": {"300 K": [2.5, 2.5, 2.1, 2.2], "600 K": [2.1, 2.1, 1.8, 3.2], "900 K": [1.9, 1.9, 1.7, 4.5]}}, "undoped_seebeck_coefficient_microvolt_per_K": {"300 K": 35, "600 K": 53, "900 K": 57}, "undoped_seebeck_coefficient_with_scattering_by_density_of_states_microvolt_per_K": {"300 K": -59, "600 K": -67, "900 K": -52}, "undoped_seebeck_coefficient_by_axis_microvolt_per_K": {"a": {"300 K": 35, "600 K": 52, "900 K": 56}, "c": {"300 K": 53, "600 K": 79, "900 K": 77}}, "undoped_conductivity_over_relaxation_time_1e18_per_ohm_m_s": {"300 K": 46, "600 K": 51, "900 K": 55}, "undoped_conductivity_over_relaxation_time_by_axis_1e18_per_ohm_m_s": {"a": {"300 K": 68, "600 K": 75, "900 K": 81}, "c": {"300 K": 2.5, "600 K": 2.1, "900 K": 1.9}}, "undoped_carriers_of_each_sign_per_cm3": {"300 K": 1.7e+20, "600 K": 2.1e+20, "900 K": 2.6e+20}, "fermi_level_above_the_conduction_band_bottom_eV": {"300 K": [0.12, 0.13, 0.14, 0.6], "600 K": [0.15, 0.15, 0.17, 0.58], "900 K": [0.17, 0.17, 0.2, 0.56]}, "conductivity_mass_in_electron_masses": {"300 K": [0.19, 0.19, 0.2, 0.39], "600 K": [0.23, 0.23, 0.24, 0.39], "900 K": [0.26, 0.26, 0.27, 0.38]}, "seebeck_mass_in_electron_masses": {"300 K": [0.62, 0.61, 0.52, 0.66], "600 K": [0.45, 0.45, 0.4, 0.69], "900 K": [0.4, 0.4, 0.38, 0.7]}, "highest_power_factor_over_relaxation_time_1e10_W_per_m_K2_s": {"300 K": 2.8, "600 K": 12, "900 K": 26}, "doping_at_that_power_factor_per_cm3": {"300 K": 1e+21, "600 K": 1e+21, "900 K": 1e+21}, "seebeck_coefficient_at_that_power_factor_microvolt_per_K": {"300 K": -20, "600 K": -41, "900 K": -60}, "overlap_of_these_bands_eV": 0.19}, "ground_state": {"method": "r²SCAN", "program": "dft", "energy_above_hull_meV_per_atom": 0, "magnetic_order": "none"}, "notes_on_the_results": {"notes": ["The bands are r²SCAN's, corrected by a fit to HSE06's own levels at 80 k-points. Near the edges the fit misses a point that is left out of it by about 11 meV, on average.", "The bands have an overlap of 0.19 eV, against an overlap of 0.19 eV in r²SCAN with spin–orbit coupling. A narrow gap or an overlap can change much with the method, and these results with it.", "Within 0.3 eV of their bottom, the conduction bands have minima at a point near k = (0.03, 0.03, 0.48) (4 valleys) and at a point near k = (0.04, 0.04, 0) (4 valleys, 0.05 eV higher). Here k is in the reciprocal axes of the conventional cell. Near the valence band's top the fit misses one of HSE06's own levels by 32 meV. Valleys with a barrier of under 15 meV between them count as one.", "If the real crystal has a gap, even HSE06 may leave it too narrow or closed, since the structure was relaxed without one, which can move the bonds that set it.", "The undoped crystal's own electrons and holes change the coefficient by 10 μV/K or more up to 10²⁰ per cm³ at 300 K, up to 10²⁰ at 600 K and up to 10²⁰ at 900 K, and the second set's often at heavier doping and lower temperature too. Those values, of which some even have their sign reversed, hang on the overlap, and on giving electrons and holes the same relaxation time.", "The undoped values hang on the overlap, and the coefficient above all on the assumption that electrons and holes have the same relaxation time. At 300, 600 and 900 K the two sets disagree even in its sign, so the bands alone don't settle it.", "The values without an axis are for grains of all orientations side by side. It can conduct under 5% as well along c as it does at best, so the coefficient there is of little use, and a few carriers of the other sign can set it.", "The highest power factor is sought among the dopings of 10¹⁷ to 10²¹ per cm³ that give the coefficient the carriers' own sign, and leave the Fermi level within 0.5 eV of the overlap. At 300, 600 and 900 K it is still rising at one of those limits. At 300, 600 and 900 K its coefficient is under 100 μV/K in size, so the carriers' own conduction of heat would leave a poor thermoelectric.", "The remaining notes are on the crystal's structure and ground state.", "The ground state's bands, in r²SCAN, touch or overlap only slightly, and that functional can close a real gap."]}, "run_times": {"this_property": ["r²SCAN+SOC single point with band energies, 6 runs (6 atoms, 392 k-points): from 5 s (bands at 12 k-points) to 12 s (bands at 107 k-points) on 16 vCPUs (AMD EPYC), summing to 52 s.", "Gaussian-process model of a hybrid's correction to the bands, 4 runs: 1 to 2 s each on 4 vCPUs (AMD EPYC), summing to 5 s.", "HSE06+SOC single point with band energies, 3 runs (6 atoms, 75 k-points, light settings): from 22 s to 42 s (both of those: bands at 20 k-points) on 16 vCPUs (AMD EPYC), summing to 97 s.", "BoltzTraP2, band interpolation and Boltzmann transport (6 atoms, 5 bands, 573 irreducible k-points): 16 s on 4 vCPUs (AMD EPYC).", "BoltzTraP2, band interpolation and search for valleys (6 atoms, 5 bands, 573 irreducible k-points): 14 s on 4 vCPUs (AMD EPYC).", "Together these used 42 vCPU-minutes."]}}